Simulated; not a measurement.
{"formula": "MgZnAl4", "space_group": "Cmc2_1", "property": "relaxed structure and formation energy", "method": {"name": "r²SCAN", "program": "dft", "known_error": "On alloys and other crystals with few anions or none in our tests, it missed measured formation enthalpies by 0.05 eV per atom and volumes by 1.5% on average. Its competing phases and elements may have used any of our builds. Put on one zero, their energies agreed within 0.13 meV per atom in nine of ten, but about one magnetic run in fifty ended in another state."}, "notes": ["A learned potential took the relaxation's first steps, and DFT finished it. No distortion of lower symmetry was looked for, except any that an order of spins or orbitals brings, so the crystal may be unstable against one.", "The hull is built from a list of measured and predicted phases of these elements, in the same method. Most of those were relaxed by a learned potential and then loosely by DFT, which in a few left the potential's cell as it was.", "The states at the Fermi level are averaged over about 0.1 eV.", "A label such as Al1 counts that element's sites, in the structure's order.", "The formation energy is relative to hcp Mg, hcp Zn and fcc Al.", "Our list of phases has no other structure of this formula, so none was compared."], "structure": {"cell": {"a": 4.034, "b": 12.305, "c": 8.044}, "sites": [["Mg", "4a", 0, 0.1679, 0], ["Zn", "4a", 0, 0.334, 0.2517], ["Al", "4a", 0, -0.0004, 0.7527], ["Al", "4a", 0, 0.1638, 0.5062], ["Al", "4a", 0, 0.3352, 0.7541], ["Al", "4a", 0, 0.4963, 0.0043]], "relaxed_in": "r²SCAN", "before_relaxation": {"source": "a calculated one from the Alexandria database", "space_group": "Cmc2_1", "cell": {"a": 4.007, "b": 12.333, "c": 8.356}, "sites": [["Mg", "4a", 0, 0.1667, 0], ["Zn", "4a", 0, 0.3323, 0.2513], ["Al", "4a", 0, 0.0004, 0.7519], ["Al", "4a", 0, 0.1637, 0.5037], ["Al", "4a", 0, 0.3344, 0.7538], ["Al", "4a", 0, 0.494, 0.0034]]}}, "values": {"formation_energy_eV_per_atom": 0.032, "energy_above_hull_meV_per_atom": 76, "cohesive_energy_eV_per_atom": 2.89, "band_gap_eV": 0.0, "states_at_fermi_level_per_eV_per_atom": 0.35, "unenhanced_sommerfeld_coefficient_mJ_per_K2_per_mol_of_atoms": 0.82, "density_g_per_cm3": 3.29, "volume_Å3_per_atom": 16.63, "magnetic_order": "none", "dimensions_of_bonding": 3, "is_polar": true, "nearest_neighbours_Å": {"Al–Al": 2.82, "Zn–Al": 2.82, "Mg–Zn": 2.84}, "neighbours": {"Mg": "3 Zn (2 at 2.84 and 1 at 2.88 Å) and 9 Al at 2.86 to 2.92 Å [cuboctahedron]", "Zn": "9 Al at 2.82 to 2.93 Å and 3 Mg (2 at 2.84 and 1 at 2.88 Å) [cuboctahedron]", "Al1": "8 Al (1 at 2.83, 2 at 2.84 and 5 at 2.86 Å), 2 Mg at 2.87 and 2.89 Å and 2 Zn at 2.87 Å [cuboctahedron]", "Al2": "7 Al at 2.82 to 2.90 Å, 3 Zn (2 at 2.82 and 1 at 2.93 Å) and 2 Mg at 2.89 Å [cuboctahedron]", "Al3": "7 Al at 2.83 to 2.90 Å, 3 Mg (1 at 2.86 and 2 at 2.87 Å) and 2 Zn at 2.90 Å [cuboctahedron]", "Al4": "2 Zn at 2.82 and 2.91 Å, 8 Al at 2.82 to 2.89 Å and 2 Mg at 2.92 Å [cuboctahedron]"}, "lowest_mixture_of_other_formulas": [{"formula": "Al", "share_of_atoms": 0.5}, {"formula": "MgAl2", "space_group": "P6_3/mmc", "share_of_atoms": 0.25, "formation_energy_eV_per_atom": -0.012, "structure_is_from": "the Materials Project"}, {"formula": "MgZn2", "space_group": "P6_3/mmc", "share_of_atoms": 0.25, "formation_energy_eV_per_atom": -0.165, "structure_is_from": "the Materials Project"}], "energy_above_that_mixture_meV_per_atom": 76}, "notes_on_the_results": {"notes": ["No moments survive from a start with parallel spins."]}, "run_times": {"relaxation_and_ground_state": ["The learned potential PET-MAD, first guess at the structure, which DFT may not use (12 atoms): 10 s on 4 vCPUs (AMD EPYC).", "r²SCAN single point, 4 runs (12 atoms): from 12 s (144 k-points, light settings) to 22 s (432 k-points) on 4 vCPUs (AMD EPYC), summing to 68 s.", "r²SCAN relaxation (12 atoms, 240 k-points, 8 steps): 12 s on 16 vCPUs (AMD EPYC).", "r²SCAN single point with band energies (12 atoms, 240 k-points, bands at 193 k-points): 11 s on 16 vCPUs (AMD EPYC).", "Together these used 11 vCPU-minutes."]}}